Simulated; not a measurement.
{"material": "amorphous Hf₇₇Nb₂₃ oxide", "family": "optical oxide films and glasses", "design": {"base": "Hf", "second": "Nb", "second_percent": 23, "third": null, "third_percent": 0, "fourth": null, "fourth_percent": 0}, "nominal_atomic_percent": {"Hf": 24.72, "Nb": 7.38, "O": 67.9}, "method": "One cell of this glass, which learned potentials quenched from the melt and DFT then relaxed. One cell's values scatter about the glass's. Springs kept the hot anions from pairing. So fast a quench leaves more disorder than a real glass has, and the composition may really crystallise or unmix. VASP then calculated the cells in r²SCAN+rVV10 at one k-point, without spin. A cell counts as relaxed if no force is over 0.15 eV/Å. A learned potential proposes how the ions follow a strain or a field, and directions in which it slides are pinned. That can leave one cell's modulus a fifth too high. The moduli are Voigt's averages, an upper bound. Neighbours are counted within 1.32 times the cation's usual distance to its three nearest anions, and their means are over the cations. The mean bond length averages each kind of bond's median. The formation energy is from the elements' crystals and molecules, whose runs had their own cutoff and k-meshes, with no correction. The electrons' responses are plain r²SCAN's. The spectrum is of independent electrons on a finer mesh, with the empty bands raised by HSE06's shift. Tauc's line is fitted where α is 30,000 to 200,000 per cm, and no gap is given where it ends well below the cells' lowest transitions. The index is at 633 nm, from ε∞ in a finite field, with that spectrum's dispersion.", "check_against_measurements": {"summary": "Against measurements on dense films and bulk glasses of oxides and oxynitrides, this method's mean error, and its root-mean-square error in a change, were: density 1% low and 5% (45 cases); Young's modulus 18% low and 21% (29 cases); index 1% high and 3% (34 cases); dielectric constant κ 3% low and 37% (76 cases); Tauc gap 13% low and 23% (31 cases, and 1 with no value). Over amorphous materials of all sorts, they were 1% high and 2% for 50 bond lengths, and 1% high and 13% for 53 coordination numbers. No formation energy or thermal conductivity was compared.", "properties": {"density": {"bar": "met", "least_change_taken_as_resolved": "12%"}, "Young's modulus": {"bar": "missed, with an error in a change of 21% (23% among films), against a bar of 11% and 64% for predicting no change", "least_change_taken_as_resolved": "26%"}, "refractive index": {"bar": "missed, with an error in a change of 4.1% among films, against a bar of 3.5% and 19% for predicting no change", "least_change_taken_as_resolved": "7%"}, "dielectric constant κ": {"bar": "missed, with an error in a change of 37% (45% among films), against a bar of 15% and 90% for predicting no change", "least_change_taken_as_resolved": "57%"}, "Tauc gap": {"bar": "missed, with an error in a change of 23%, against a bar of 9% and 39% for predicting no change", "least_change_taken_as_resolved": "26%"}, "mean bond length": {"bar": "missed, with an error in a change of 2.7% among films, against a bar of 2% and 22% for predicting no change", "least_change_taken_as_resolved": "4%"}, "mean coordination number": {"bar": "missed, with an error in a change of 13% (15% among films), against a bar of 10% and 69% for predicting no change", "least_change_taken_as_resolved": "17%"}}}, "atoms_in_the_cell": {"Hf": 25, "Nb": 8, "O": 70}, "density_g_per_cm3": 8.166, "youngs_modulus_gpa": 133.213, "mean_coordination": 6.485, "mean_bond_length_angstrom": 2.09, "formation_energy_ev_per_atom": -3.486, "static_dielectric_constant": 19.313, "refractive_index": 2.141, "tauc_gap_ev": 4.376, "bulk_modulus_gpa": 117.37, "shear_modulus_gpa": 50.812, "electronic_dielectric_constant": 4.421, "hse06_gap_between_levels_at_gamma_ev": 4.35, "failures": [], "structure_from_the_learned_potential": {"cubic_cell_side_angstrom": 10.902, "positions_angstrom": {"Hf": [[0.487, 3.297, 0.403], [9.184, 2.869, 4.821], [4.312, 2.397, 10.161], [3.474, 6.951, 5.157], [2.153, 10.623, 10.299], [5.087, 5.623, 9.313], [4.278, 3.761, 4.913], [10.373, 8.944, 9.792], [0.892, 4.788, 3.375], [1.033, 9.845, 7.035], [10.646, 0.42, 1.81], [4.202, 0.58, 7.366], [3.604, 10.508, 4.228], [0.734, 8.103, 3.697], [7.434, 6.03, 6.678], [6.589, 8.951, 8.67], [7.0, 2.914, 7.083], [0.265, 6.528, 0.907], [3.534, 8.043, 1.804], [7.621, 7.597, 0.329], [6.092, 2.343, 2.898], [5.226, 10.516, 0.803], [9.931, 1.502, 8.103], [10.245, 4.604, 8.456], [9.665, 10.467, 4.812]], "Nb": [[1.894, 7.325, 8.39], [6.596, 9.104, 5.556], [3.865, 4.784, 1.517], [2.278, 3.796, 7.331], [8.356, 4.313, 1.68], [6.216, 6.408, 3.565], [7.919, 1.225, 0.28], [2.694, 1.945, 2.138]], "O": [[3.294, 2.529, 6.29], [1.582, 7.939, 1.786], [2.664, 10.731, 6.09], [6.579, 0.636, 2.006], [8.451, 8.68, 9.47], [3.556, 0.84, 0.547], [1.017, 7.471, 10.13], [4.535, 2.747, 1.563], [0.044, 8.975, 5.42], [2.28, 9.369, 8.685], [4.072, 6.415, 3.024], [3.559, 9.284, 0.186], [1.206, 1.308, 0.6], [10.491, 9.711, 3.076], [8.674, 3.286, 8.253], [10.654, 0.416, 6.431], [5.219, 10.552, 5.593], [4.167, 1.552, 3.63], [3.627, 6.756, 8.683], [10.646, 6.569, 2.942], [1.209, 5.521, 7.949], [3.439, 3.914, 8.775], [6.393, 7.476, 2.011], [6.203, 7.674, 7.12], [10.784, 5.089, 10.315], [7.466, 7.183, 4.94], [7.849, 5.526, 3.02], [6.471, 9.31, 10.824], [2.72, 8.646, 3.975], [0.146, 10.761, 8.844], [8.894, 10.705, 0.992], [5.445, 2.055, 8.035], [0.072, 8.253, 7.962], [5.025, 10.122, 8.457], [1.862, 5.295, 1.518], [3.028, 5.014, 6.082], [9.547, 2.24, 0.942], [10.694, 4.054, 4.786], [5.96, 1.178, 10.499], [6.408, 7.039, 9.664], [5.158, 8.076, 4.616], [10.27, 4.555, 1.751], [1.721, 6.336, 4.386], [7.823, 9.848, 4.39], [5.494, 4.475, 2.909], [7.14, 2.985, 0.993], [7.506, 9.814, 7.048], [7.944, 5.553, 0.378], [2.65, 3.331, 0.399], [2.953, 3.874, 3.332], [0.971, 2.782, 2.471], [5.236, 5.592, 5.224], [9.616, 7.769, 0.578], [9.927, 1.218, 3.74], [9.034, 6.032, 7.779], [6.204, 4.778, 7.808], [4.088, 6.402, 0.521], [7.988, 2.998, 3.282], [2.376, 7.909, 6.582], [5.948, 2.695, 5.142], [0.505, 9.918, 0.383], [10.858, 2.676, 9.504], [7.955, 4.284, 5.796], [4.543, 9.731, 2.548], [8.497, 1.662, 6.317], [2.039, 0.344, 2.963], [0.465, 3.148, 7.229], [8.477, 0.92, 9.433], [3.007, 1.182, 8.95], [5.067, 4.265, 10.736]]}}, "structure_relaxed_by_dft": {"cubic_cell_side_angstrom": 10.875, "positions_angstrom": {"Hf": [[0.501, 3.314, 0.382], [9.162, 2.871, 4.832], [4.326, 2.389, 10.118], [3.455, 6.917, 5.164], [2.148, 10.607, 10.268], [5.073, 5.619, 9.305], [4.259, 3.719, 4.897], [10.35, 8.948, 9.798], [0.891, 4.772, 3.359], [1.02, 9.806, 7.006], [10.663, 0.461, 1.853], [4.18, 0.593, 7.338], [3.594, 10.477, 4.218], [0.73, 8.072, 3.699], [7.39, 6.016, 6.637], [6.595, 8.95, 8.646], [6.976, 2.913, 7.094], [0.24, 6.518, 0.917], [3.535, 8.023, 1.821], [7.595, 7.59, 0.332], [6.087, 2.322, 2.897], [5.212, 10.487, 0.8], [9.93, 1.506, 8.074], [10.204, 4.612, 8.422], [9.623, 10.43, 4.803]], "Nb": [[1.891, 7.324, 8.391], [6.57, 9.089, 5.53], [3.862, 4.757, 1.504], [2.242, 3.779, 7.326], [8.348, 4.273, 1.651], [6.2, 6.381, 3.542], [7.911, 1.204, 0.279], [2.699, 1.942, 2.119]], "O": [[3.273, 2.508, 6.29], [1.582, 7.899, 1.797], [2.648, 10.699, 6.07], [6.583, 0.625, 2.002], [8.438, 8.652, 9.45], [3.551, 0.839, 0.535], [1.021, 7.453, 10.119], [4.542, 2.716, 1.549], [0.009, 8.933, 5.421], [2.297, 9.336, 8.655], [4.049, 6.376, 3.026], [3.557, 9.256, 0.198], [1.215, 1.321, 0.579], [10.498, 9.708, 3.087], [8.648, 3.273, 8.263], [10.622, 0.41, 6.408], [5.202, 10.551, 5.579], [4.152, 1.569, 3.643], [3.626, 6.724, 8.602], [10.601, 6.547, 2.946], [1.208, 5.489, 7.93], [3.425, 3.91, 8.758], [6.308, 7.462, 1.98], [6.19, 7.677, 7.088], [10.721, 5.092, 10.286], [7.447, 7.165, 4.902], [7.807, 5.507, 2.993], [6.486, 9.309, 10.794], [2.72, 8.621, 3.966], [0.188, 10.747, 8.83], [8.916, 10.692, 1.016], [5.407, 2.07, 8.058], [0.063, 8.239, 7.968], [5.028, 10.128, 8.445], [1.84, 5.269, 1.494], [3.013, 4.969, 6.051], [9.517, 2.283, 0.917], [10.676, 4.049, 4.774], [5.957, 1.166, 10.479], [6.385, 7.045, 9.637], [5.126, 8.061, 4.618], [10.26, 4.553, 1.744], [1.715, 6.316, 4.373], [7.79, 9.795, 4.328], [5.472, 4.434, 2.903], [7.119, 2.96, 0.982], [7.523, 9.798, 7.007], [7.915, 5.533, 0.375], [2.664, 3.327, 0.409], [2.933, 3.842, 3.298], [0.941, 2.74, 2.45], [5.239, 5.563, 5.217], [9.584, 7.775, 0.595], [9.886, 1.22, 3.738], [8.993, 6.029, 7.74], [6.19, 4.772, 7.802], [4.071, 6.377, 0.504], [7.971, 3.009, 3.279], [2.326, 7.887, 6.556], [5.939, 2.672, 5.174], [0.531, 9.899, 0.409], [0.005, 2.689, 9.455], [7.937, 4.266, 5.789], [4.544, 9.719, 2.555], [8.474, 1.659, 6.319], [2.033, 0.331, 2.935], [0.414, 3.129, 7.163], [8.474, 0.892, 9.402], [2.99, 1.184, 8.92], [5.079, 4.243, 10.716]]}}, "run_times": ["melt and quench on the learned potential PET-MAD-S 1.6 (with VASP's single points, to correct its pressure), 6 runs (96 to 103 atoms): 5,069 to 9,821 s each on 4 vCPUs (AMD EPYC).", "r²SCAN+rVV10 relaxation in VASP, 6 runs (96 to 103 atoms): 296 to 638 s each on 16 vCPUs (AMD EPYC, Intel Xeon).", "r²SCAN response to a field in VASP, 4 runs (96 to 103 atoms): 1,097 to 3,653 s each on 16 vCPUs (AMD EPYC, Intel Xeon).", "r²SCAN+rVV10 force constants in VASP, 4 runs (96 to 103 atoms): 542 to 704 s each on 16 vCPUs (AMD EPYC, Intel Xeon).", "r²SCAN+rVV10 elastic constants in VASP, 6 runs (96 to 103 atoms): 696 to 3,029 s each on 16 vCPUs (AMD EPYC, Intel Xeon).", "HSE06 levels in VASP, 4 runs (96 to 103 atoms): 191 to 381 s each on 16 vCPUs (AMD EPYC, Intel Xeon).", "r²SCAN optical spectrum in VASP, 4 runs (96 to 103 atoms): 609 to 1,246 s each on 16 vCPUs (AMD EPYC, Intel Xeon)."]}